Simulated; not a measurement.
{"formula": "ZrZn1.5V0.5", "space_group": "Fd-3m", "property": "random alloy", "of": {"alloy": "Zr(Zn1-xVx)2", "x": 0.25}, "method": {"name": "r²SCAN on a special quasirandom cell of 48 atoms, at 0 K and without the entropy of mixing", "program": "The DFT code, and icet 4.0 for the arrangement", "known_error": "We have no test on such alloys, and in our tests on eight alloys of two metals, the mixing energy missed the measured or fitted one by 17 meV per atom on average, and by 48 in Cu–Au."}, "notes": ["In our tests on metals, r²SCAN made strong magnets' moments 14% too large on average, and gave moments to many that have no magnetic order, which can also shift a mixing energy.", "The distances are means over each shared site's 6 nearest atoms.", "The formation energy is relative to ω-Zr (lower in r²SCAN than its usual form), bcc V and hcp Zn."], "caution": "Some of these results are doubtful; see the notes after them.", "values": {"mixing_energy_meV_per_atom": 25.4, "interaction_parameter_eV_per_shared_site": 0.203, "formation_energy_eV_per_atom": -0.243, "net_spin_moment_μB_per_atom": null, "mean_sizes_of_spin_moments_in_atomic_spheres_μB": {"Zr": 0.4, "V": 1.37}, "density_g_per_cm3": 7.07, "volume_Å3_per_atom": 16.82, "volume_above_vegards_law_percent": 0.3, "mean_nearest_neighbour_distances_Å": {"Zn–Zn": 2.61, "Zn–V": 2.64, "V–V": 2.49}}, "structure": {"origin_choice": 2, "cell": {"a": 7.39}, "sites": [["Zr", "8a", 0.125, 0.125, 0.125], [{"Zn": 0.75, "V": 0.25}, "16d", 0.5, 0.5, 0.5]], "relaxed_in": "r²SCAN", "starting_structure": "one between the relaxed ZrZn2 and ZrV2, both begun in the structure of ZrZn2, which is a measured one from the Crystallography Open Database"}, "ground_state": {"method": "r²SCAN", "program": "dft", "energy_above_hull_meV_per_atom": 52}, "notes_on_the_results": {"notes": ["Those differ slightly, which adds to the error of any difference between the runs, and can by itself fail a check.", "Among measured and predicted phases the hull is of ZrZn2 (Fd-3m), ZrZn (Pm-3m) and V, and lies 27 meV per atom below the end members in this structure, from which the mixing energy is taken.", "The mixing energy takes the end members on the cell's own k-points, and would be 26.0 meV per atom with them on their usual meshes. In our tests on small cells of metals, the k-points left errors of up to 4 meV per atom in the mixing energy.", "The cell's spins were started in the antiferromagnetic order that was found for ZrV2. Another cell, which was started in ZrZn2's order, gave a mixing energy of 27.8 meV per atom, at x = 0.25. No other start was tried, so a lower state may exist, and a real alloy's spins may be disordered. The mixing energy is taken from each end member's own lowest state, which for ZrZn2 is ferromagnetic.", "ZrV2 has no spin on some or all of the sites of Zr, whose spins were started all parallel, which needn't be their own order.", "Of its spins, 1 of the 8 on V ended reversed.", "The cell's net moment of 0.18 μB per atom doesn't count as a value, since it depends on how this one arrangement shares the atoms between the two directions of spin.", "The structure is the supercell's average, in ZrZn2's symmetry, and the atoms lie up to 0.15 Å from its sites. A learned potential took the relaxation's first steps, and DFT finished it."]}, "run_times": {"this_property": ["r²SCAN single point, 7 runs: from 4 s (6 atoms, 432 k-points, spin-polarised, light settings) to 11 s (12 atoms, 256 k-points, spin-polarised, light settings) on 4 vCPUs (AMD EPYC), summing to 48 s.", "r²SCAN single point, 3 runs (spin-polarised): from 7 s (12 atoms, 216 k-points, light settings) to 14 s (24 atoms, 108 k-points, light settings) on 16 vCPUs, summing to 30 s.", "r²SCAN relaxation (6 atoms, 7×7×7 k-mesh, spin-polarised, 4 steps): 7 s on 4 vCPUs (AMD EPYC).", "r²SCAN relaxation (12 atoms, 196 k-points, spin-polarised, 5 steps): 9 s on 16 vCPUs (Intel Xeon).", "r²SCAN single point, 5 runs (spin-polarised): from 13 s (6 atoms, 4×4×4 k-mesh) to 2.5 min (12 atoms, 216 k-points, light settings) on 4 vCPUs, summing to 3.5 min.", "r²SCAN single point with band energies (6 atoms, 1,024 k-points, bands at 96 k-points, spin-polarised): 11 s on 4 vCPUs (AMD EPYC).", "The learned potential PET-OMat, first guess at the structure, which DFT may not use (6 atoms): 11 s on 4 vCPUs (AMD EPYC).", "r²SCAN single point, 30 runs: from 3 s (6 atoms, 432 k-points, light settings) to 84 s (12 atoms, 216 k-points, spin-polarised, light settings) on 4 vCPUs, summing to 12 min.", "r²SCAN single point, 8 runs (spin-polarised): from 14 s (12 atoms, 490 k-points) to 18 min (48 atoms, 5×5×5 k-mesh) on 16 vCPUs, summing to 36 min.", "r²SCAN relaxation, 5 runs (6 atoms): from 12 s (7×7×7 k-mesh, 5 steps) to 20 s (5×5×5 k-mesh, spin-polarised, 7 steps) on 4 vCPUs (Intel Xeon), summing to 71 s.", "r²SCAN relaxation, 10 runs (spin-polarised): from 7 s (6 atoms, 7×7×7 k-mesh, 6 steps) to 24 min (48 atoms, 60 k-points, 5 steps) on 16 vCPUs, summing to 46 min.", "r²SCAN single point with band energies (12 atoms, 490 k-points, bands at 123 k-points, spin-polarised): 77 s on 16 vCPUs (Intel Xeon).", "The learned potential PET-OMat, relaxations of the shaken end members, with the choice of their supercell, 2 runs (48 atoms): 16 to 17 s each on 4 vCPUs (Intel Xeon).", "icet and the learned potential PET-OMat, search for a special quasirandom structure, and its relaxation to start DFT from, 2 runs (48 atoms): 21 to 25 s each on 4 vCPUs (Intel Xeon).", "Together these used 23 vCPU-hours.", "Its runs, timed or not, include those on its pure end members."]}}